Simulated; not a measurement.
{"formula": "Mn2(SO4)3", "space_group": "R-3", "property": "lattice thermal conductivity", "of": {"temperature_K": 600}, "method": {"name": "the phonons' Boltzmann equation with three-phonon, four-phonon and isotope scattering but none by spins, and wave-like tunnelling between branches, on forces from r²SCAN+U", "program": "The DFT code, and phono3py 4.13, with our own scripts for the force constants, the four-phonon rates and the isotopes' scattering", "known_error": "In our test of r²SCAN near 300 K on 7 crystals with such strongly damped phonons, it was typically a factor of 1.4 from the measured value, and mostly too low. None of those was a metal or a magnet, or held hydrogen. Our first tests had four-phonon rates from the quartic constants alone. With this record's method, on r²SCAN's or r²SCAN+rVV10's forces from the DFT code, 68 crystals' conductivities near 300 K lay a median of 12% above their measured values, and missed them by a factor of 1.3 on average. Most of those have no molecular ion."}, "notes": ["The crystal is taken as perfectly ordered, and any mixing of its elements on one kind of site, as in a solid solution, would usually lower the conductivity, and greatly if their masses differ widely.", "The conductivity is a mean over directions, for the perfect lattice as it is at 0 K, whether or not that survives to this temperature.", "The force constants were fitted to the forces in 48 randomly displaced supercells, with Born charges found by perturbation theory with PBEsol+U, on the crystal as relaxed in that, with a U of 3.9 eV on Mn.", "The forces are those of the antiferromagnetic state that was calculated, at 0 K. Heat that the spins carry is left out, and so is their scattering of phonons. That scattering would lower the lattice's part, above all where the spins are disordered. In our test at 300 K, MnF₂, MnO and MnTe, and NiO and Fe₂O₃ with a U, came out at 0.7 to 1.4 times their measured conductivities, but Cr₂O₃ at 3.4 times.", "The strongest bonds set the cubic forces' share, which says little of a loosely held atom.", "The carriers' medians are weighted by the heat that each mode carries, and that of the free path needn't be the product of the other two. These medians follow whichever modes still carry the heat, so more scattering can raise them.", "Branches are counted from the lowest at each wavevector.", "The phonons' mesh has 225 wavevectors, and a listed mode's share of the heat is that of all its equivalent wavevectors together. The modes nearest Γ also stand for the longer waves that the mesh misses, so their shares, and those of the lowest frequencies, depend on the mesh. The four-phonon rates are sampled at random, so the lifetime and share of a mode that is scattered mostly that way can be far off.", "Tunnelling between branches is in the conductivity, and is left out of the shares of the heat and of the medians.", "An element's sites are numbered in the order in which the structure lists them.", "The heat capacity and the diffusivity too are the vibrations' alone.", "Wavevectors q are in the reciprocal axes of the conventional cell.", "The remaining notes are on the crystal's structure and ground state.", "In our tests on oxides of divalent Mn or Ni, the gap in r²SCAN with a U was mostly too narrow, by up to 1.8 eV.", "r²SCAN+U can choose the wrong magnetic order, or give one to a crystal that really has none."], "caution": "Some of these results are doubtful; see the notes after them.", "structure": {"cell": {"a": 8.08, "c": 23.14}, "sites": [["Mn", "6c", 0, 0, 0.1441], ["Mn", "6c", 0, 0, 0.3409], ["S", "18f", 0.0157, 0.303, 0.2535], ["O", "18f", 0.0481, 0.2323, 0.1995], ["O", "18f", 0.052, 0.8255, 0.0853], ["O", "18f", 0.0848, 0.8605, 0.7036], ["O", "18f", 0.0971, 0.8745, 0.3899]], "relaxed_in": "r²SCAN+U (U = 1.7 eV on Mn)", "starting_structure": "a calculated one from the Alexandria database"}, "values": {"conductivity_W_per_m_K": 1.4, "conductivity_by_axis_W_per_m_K": {"a": 1.4, "b": 1.4, "c": 1.2}, "isotopically_pure_conductivity_W_per_m_K": 1.4, "conductivity_in_100_nm_grains_W_per_m_K": 1.2, "conductivity_by_axis_within_one_100_nm_grain_W_per_m_K": {"a": 1.3, "b": 1.3, "c": 1.1}, "frequency_below_which_heat_is_carried_in_100_nm_grains_cm-1": {"50%": 53, "90%": 203}, "percent_of_heat_by_the_lowest_three_branches_in_100_nm_grains": 71, "lattice_thermal_diffusivity_mm2_per_s": 0.49, "isochoric_heat_capacity_MJ_per_m3_K": 2.76, "heat_carriers": {"median_free_path_nm": 13, "median_speed_km_per_s": 3.1, "median_lifetime_ps": 3.7, "percent_of_heat_capacity_that_carries_half_the_heat": 0.35}, "frequency_below_which_heat_is_carried_cm-1": {"50%": 49, "90%": 178}, "percent_of_heat_by_frequency_cm-1": {"0 to 50": 53, "50 to 100": 26, "100 to 150": 7, "150 to 200": 4, "200 to 250": 3, "250 to 300": 1, "over 300": 4}, "percent_of_heat_by_branch": {"1": 30, "2": 24, "3": 21, "4": 2, "5": 1, "6": 1, "7 to 102": 21}, "modes_that_carry_the_most_heat": [{"branch": 1, "at": "q = (1/5, 0, 0)", "equivalent_wavevectors": 6, "frequency_cm-1": 32, "speed_km_per_s": 3.2, "lifetime_ps": 12, "percent_of_heat": 7.9}, {"branch": 3, "at": "q = (1/5, 0, 0)", "equivalent_wavevectors": 6, "frequency_cm-1": 49, "speed_km_per_s": 4.5, "lifetime_ps": 5.4, "percent_of_heat": 7.2}, {"branch": 2, "at": "q = (0, 1/5, 1/3)", "equivalent_wavevectors": 6, "frequency_cm-1": 35, "speed_km_per_s": 3.2, "lifetime_ps": 8.4, "percent_of_heat": 4.8}, {"branch": 1, "at": "q = (0, 1/5, 1/3)", "equivalent_wavevectors": 6, "frequency_cm-1": 32, "speed_km_per_s": 3.1, "lifetime_ps": 8.7, "percent_of_heat": 4.7}, {"branch": 3, "at": "q = (0, 0, 1/3)", "equivalent_wavevectors": 2, "frequency_cm-1": 23, "speed_km_per_s": 4.7, "lifetime_ps": 20, "percent_of_heat": 4.1}, {"branch": 3, "at": "q = (1/5, 0, 1/3)", "equivalent_wavevectors": 6, "frequency_cm-1": 55, "speed_km_per_s": 4.4, "lifetime_ps": 3.8, "percent_of_heat": 4.1}, {"branch": 2, "at": "q = (1/5, 0, 1/3)", "equivalent_wavevectors": 6, "frequency_cm-1": 37, "speed_km_per_s": 3.3, "lifetime_ps": 6.4, "percent_of_heat": 3.8}, {"branch": 2, "at": "q = (1/5, 0, 0)", "equivalent_wavevectors": 6, "frequency_cm-1": 34, "speed_km_per_s": 3.4, "lifetime_ps": 4.7, "percent_of_heat": 3.7}], "heat_capacity_weighted_anharmonic_linewidth_percent_of_frequency": 4.1, "cubic_forces_at_classical_thermal_displacements_percent_of_harmonic": 20, "four_phonon_percent_of_heat_carrying_phonons_scattering": 18, "tunnelling_percent_of_conductivity": 40}, "ground_state": {"method": "r²SCAN+U", "program": "dft", "energy_above_hull_meV_per_atom": 14, "magnetic_order": "antiferromagnetic"}, "notes_on_the_results": {"notes": ["The isotopes' scattering is by Tamura's formula, with each atom's density of modes from our own sum over 9,803 wavevectors, in place of phono3py's widths.", "The four-phonon rates are our own sum of the golden rule. Beside the quartic constants, their amplitude has the cubic ones in second order, which cancel much of the quartic term where stiff bonds swing.", "Resonances, which the three-phonon rates already count, are subtracted from the four-phonon ones, and a rate that then falls below zero is set to zero.", "The mean conductivity may not be converged, since in the relaxation-time approximation it changes by 13% between a coarser mesh of phonons and this one.", "The conductivity along c may not be converged, since the mesh of phonons has no more wavevectors along c than the coarser one that checks it.", "The conductivity would be 14% higher without four-phonon scattering, and unchanged in the relaxation-time approximation.", "Our own correction for the longest sound waves, which phono3py's mesh samples poorly, gives 11% of the conductivity.", "The grains' walls are taken to scatter every phonon. The conductivity in grains includes 0.54 W/(m K) of tunnelling, which was calculated again with the walls' scattering added to the modes' widths. The values by axis within one grain include tunnelling.", "Tunnelling isn't calculated again for the mean values without four-phonon scattering and with one isotope of each element, but is held at 0.54 W/(m K).", "By the fitted force constants, the lowest optical mode at Γ is 86 cm⁻¹, with 77% of its kinetic energy on O (27% on O1 and 19% on O3) and 23% on S; and the lowest mode of the waves that double the cell, at q = (1/2, 0, 1/2), is 60 cm⁻¹, with 63% of its kinetic energy on O (27% on O1 and 21% on O2), 20% on S and 17% on Mn. A mode can be low because its atoms are heavy, so these shares needn't show which atom is held most loosely.", "At 600 K its phonons are strongly damped. Heat then also shifts their frequencies, which is left out, and can change the value by a third or more.", "A separate calculation of its harmonic spectrum, by frozen waves, found no imaginary mode at its own wavevectors.", "The remaining notes are on the crystal's structure and ground state.", "The crystal lies 14 meV per atom above another structure of this formula, one from the Materials Project in space group P2_1/c."]}, "run_times": {"this_property": ["Drawing of randomly displaced supercells: 3 s on 4 vCPUs (Intel Xeon).", "r²SCAN+U single point, 52 runs (spin-polarised): from 16 s (102 atoms, 4 k-points) to 3.2 min (170 atoms, 12 k-points) on 16 vCPUs, summing to 52 min.", "PBEsol+U single point (34 atoms, 25 k-points, spin-polarised): 30 s on 4 vCPUs (Intel Xeon).", "PBEsol+U single point, 2 runs (34 atoms, spin-polarised): 17 s (128 k-points) and 19 s (98 k-points) on 16 vCPUs (AMD EPYC).", "PBEsol+U relaxation, 2 runs (34 atoms, spin-polarised): 13 s (50 k-points, 2 steps) and 18 s (25 k-points, 9 steps) on 16 vCPUs (AMD EPYC).", "PBEsol+U single point with band energies, 2 runs (34 atoms, 98 k-points, spin-polarised): 32 s (bands at 44 k-points) and 36 s (bands at 70 k-points) on 16 vCPUs (AMD EPYC).", "PBEsol+U DFPT permittivity and Born charges with their ground state (34 atoms, 4×4×4 k-mesh, further k-points of its own for the field's response, spin-polarised): 91 s on 16 vCPUs (AMD EPYC).", "phono3py and our own script, phonon Boltzmann transport with three-phonon scattering and randomly sampled four-phonon processes, after a fit of force constants to given forces (34 atoms, 225 three-phonon q-points): 15 min on 16 vCPUs (AMD EPYC).", "Together these used 19 vCPU-hours."]}}